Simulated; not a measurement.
{"formula": "Na4P4O8N4H4·2H2O", "space_group": "C2/c", "property": "surface energy and band edges", "of": {"face": "(1 0 0)", "termination": "half a plane of Na2H2, with O at 0.72 Å beneath it as cut"}, "method": {"name": "r²SCAN on a slab, with HSE06 for the band edges that are marked so", "program": "dft", "known_error": "In our tests on ten faces, ionisation energies were on average 0.4 eV off in HSE06 and 0.8 in r²SCAN, and up to 1.1 and 1.7 too low (MgO), and seven faces' affinities 0.3 and 0.4 eV off on average, and up to 0.9 and 1.2; the surface energy is untested."}, "notes": ["The cut leaves half of one plane on each side, and a face that ends in a whole plane can have very different values.", "The cut breaks 10.0 Na–O (2.36 to 2.49 Å) and 5.0 Na–N (3.09 Å) bonds per nm², besides 5.0 H···O (1.93 Å) hydrogen bonds, for the two new faces together.", "The slab is bare and stoichiometric. A learned potential (PET-OMat) chose its cut and starting positions, from which r²SCAN relaxed it, with its middle held. A reconstruction may have been missed.", "The remaining notes are on the crystal's structure and ground state.", "The gap in r²SCAN is typically 20 to 30% too narrow, by our tests."], "structure": {"cell": {"a": 22.196, "b": 5.136, "c": 15.615, "beta": 134.16}, "sites": [["Na", "8f", 0.0962, 0.1573, 0.1051], ["Na", "8f", 0.2455, 0.4267, 0.0949], ["P", "8f", 0.0544, 0.3363, 0.4224], ["P", "8f", 0.1191, 0.4618, 0.312], ["O", "8f", 0.0226, 0.086, 0.4287], ["O", "8f", 0.1163, 0.4933, 0.536], ["O", "8f", 0.1541, 0.2897, 0.8827], ["O", "8f", 0.1718, 0.3124, 0.301], ["O", "8f", 0.2069, 0.1438, 0.7136], ["N", "8f", 0.0256, 0.462, 0.6755], ["N", "8f", 0.0988, 0.2567, 0.3724], ["H", "8f", 0.0127, 0.2687, 0.6554], ["H", "8f", 0.1063, 0.0627, 0.3678], ["H", "8f", 0.1734, 0.2869, 0.6562], ["H", "8f", 0.2496, 0.1158, 0.7122]], "relaxed_in": "r²SCAN", "starting_structure": "a calculated one from the Materials Project", "slab": {"atoms": 180, "thickness_A": 23.9, "surface_cell": {"a": 5.14, "b": 15.61, "gamma": 90.0}}}, "values": {"surface_energy_J_per_m2": 0.38, "ionisation_energy_eV": 4.8, "electron_affinity_eV": -0.55, "ionisation_energy_hse06_eV": 5.54, "electron_affinity_hse06_eV": -0.89, "tensile_surface_stress_averaged_over_directions_N_per_m": 0.1, "outer_atoms_move_out_from_slab_middle_A": {"H": -0.18, "Na": -0.44}}, "ground_state": {"method": "r²SCAN", "program": "dft", "energy_above_hull_meV_per_atom": 37, "magnetic_order": "none"}, "notes_on_the_results": {"notes": ["The slab's lowest empty level lies 0.9 eV below the crystal's conduction band. It isn't counted as a state of the face, since it is bound by under 0.7 eV, if at all, and so probably spreads into the vacuum.", "Another cut of this face gives 0.4 J/m²."]}, "run_times": {"this_property": ["The learned potential PET-OMat, first guess at the structure, which DFT may not use (60 atoms): 12 s on 4 vCPUs (Intel Xeon).", "The learned potential PET-OMat, screening and relaxations of candidate slabs, 5 runs: from 8 s (at most 128 atoms) to 25 min (at most 200 atoms, 9 faces) on 16 vCPUs, summing to 46 min.", "r²SCAN relaxation in a fixed cell, 8 runs (cell with vacuum): from 78 s (120 atoms, 8 k-points, 7 steps) to 6.4 min (300 atoms, 4 k-points, 11 steps) on 16 vCPUs, summing to 19 min.", "r²SCAN single point, 15 runs: from 10 s (60 atoms, 32 k-points) to 2.6 min (300 atoms, 4 k-points, cell with vacuum) on 16 vCPUs, summing to 11 min.", "r²SCAN single point with band energies, 6 runs: from 9 s (60 atoms, 24 k-points, bands at 1 k-point) to 6.9 min (300 atoms, 4 k-points, bands at 14 k-points, cell with vacuum) on 16 vCPUs, summing to 14 min.", "HSE06 single point (60 atoms, 16 k-points): 23 s on 32 vCPUs (AMD EPYC).", "HSE06 single point, 4 runs (cell with vacuum): from 1.8 min (120 atoms, 3 k-points) to 17 min (180 atoms, 4 k-points) on 16 vCPUs, summing to 23 min.", "Together these used 30 vCPU-hours.", "These runs were for 4 cuts of its faces together."]}}